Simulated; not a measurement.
{"property": "adsorption energy beyond DFT", "adsorbate": "NH3", "adsorbate_name": "ammonia", "adsorbate_formula": "H3N", "surface": "bare W(110)", "series": ["Adsorption of the hydrides of C, N, O and F on bare W(110), changing the element", "Adsorption of the hydrides of group 15 on bare W(110), changing the element", "Adsorption of ammonia and the methylamines on bare W(110), changing the number of methyl groups", "Adsorption of ammonia and the primary amines, RNH2, on bare W(110), changing the group R", "Adsorption of NHx on bare W(110), changing the number of H", "Adsorption of NH3 on the close-packed faces of bare metals, changing the metal", "Adsorption of NH3 on the metals, nitrides and oxides that meet in selective deposition, changing the surface"], "definition": "The energy of the slab with one adsorbate, less those of the relaxed clean slab and the free adsorbate, so that a negative one means binding. It has no zero-point, thermal or spin–orbit term.", "slab": "The slab was cut from the bulk crystal, with 4 atomic layers. The lowest 2 are held at the bulk's places. Its cell has 64 W, and one adsorbate on one side, which is 0.88 per nm².", "structures": "A value beyond DFT is from single points on r²SCAN+rVV10's lattice and structures, and not at its own minimum. The structure with the adsorbate is the lowest found in which it stays whole, from poses that learned potentials proposed. Its N is bonded to 1 W of the surface.", "methods": {"RPA": "Exact exchange and the RPA's correlation on PBEsol's orbitals, with PAW, cutoffs of 570 eV for the orbitals and 200 eV for the response, and the DFT code's own corrections for that cutoff and for the mesh. It takes the whole slab, without spin, in a cell 22 Å high, with a shifted 2×2 mesh, and the free adsorbate in a box. The slab has Fermi–Dirac smearing of 0.1 eV.", "the functionals": "Plane-wave PAW DFT, with a dipole correction and Gaussian smearing of 0.2 eV, extrapolated to none. r²SCAN+rVV10 relaxed the slabs at a cutoff of 570 eV with a Γ-centred 3×3 mesh. rev-vdW-DF2, vdW-DF2 and RPBE each relaxed the lowest structure and its references again, with no search of its own (so a looser form may be lower in it) and with the slab scaled to its own lattice, at 510 eV (570 for vdW-DF2). The free adsorbate is in a box, at Γ with 0.01 eV of smearing. The DFT code's cutoffs are the middle of a smooth edge, and its single points have its search for lower electronic states. The slab's runs have no spin."}, "known_errors": {"beyond DFT": "This sort of face and adsorbate is unchecked against measurements. Against 16 measured energies of NH₃ and small organic molecules on Cu, Ag, Au and Pt, RPA erred by 0.12 eV (18%) on average, and missed our marks for changes between like cases; r²SCAN+rVV10 erred by 0.22 eV (31%) in the same cases. In tests of convergence alone, a finer mesh or a higher response cutoff moved the RPA by 0.01 eV (1%) on average.", "the functionals": "Against 16 measured energies of NH₃ and small organic molecules on Cu, Ag, Au and Pt, r²SCAN+rVV10 failed our check. It missed them by 0.22 eV on average (31% of their mean), always binding too strongly, and changes between like cases by 0.22 eV (42%). The other methods' errors in the energies were 11% in rev-vdW-DF2, 34% in vdW-DF2 and 55% in RPBE (4 cases). Against the RPA on its own structures, on Cu, Ru, Mo and TiN, r²SCAN+rVV10 bound molecules more strongly by 0.42 eV on average (44%, in 38 cases), and atoms and radicals by 0.45 eV (12%, in 17). rev-vdW-DF2 did so by 21% and 13%. In 70 random cases, two searches that were at least as thorough as this one differed by over 0.05 eV in five (by up to 1.2 eV, or about 50%), and in a sixth only one of them found a minimum with the molecule whole. So a lower structure is missed in a few per cent or more. In 25 cases, 1.3 to 2 times the area moved the energy by 0.02 eV on average (1%), and 0.19 at most. On ten metallic faces two more held layers moved CO's and O's energies by 0.06 eV on average (2%), and by 0.13 at most."}, "adsorption_energy_eV": {"RPA": -1.17, "r²SCAN+rVV10": -1.34, "rev-vdW-DF2": -1.22, "vdW-DF2": -0.93, "RPBE": -0.78}, "agreement": "All the methods agree on the sign.", "structure": {"about": "In Å, from the slab's nearest atom, with z along the outward normal.", "cell_ang": [[10.951, 0.0, 0.0], [-3.65, 10.325, 0.0], [0.0, 0.0, 24.0]], "adsorbate": ["N -0.02 0.01 2.27", "H 0.85 0.39 2.64", "H -0.78 0.59 2.61", "H -0.15 -0.92 2.64"], "nearest_atoms_of_the_slab": ["W 0.00 0.00 0.00", "W 2.75 0.01 -0.15", "W -0.91 2.60 -0.15", "W 0.91 -2.60 -0.15", "W -2.75 -0.01 -0.15", "W -1.83 -2.59 -0.14", "W 1.83 2.59 -0.14", "W -3.64 2.58 -0.13", "W -0.91 -1.29 -2.30", "W 0.92 1.29 -2.30"]}, "run_times": ["the RPA on PBEsol's orbitals, in the DFT code, 2 runs (64 to 68 atoms): 197 to 210 s each on one H200.", "the RPA on PBEsol's orbitals, for the free adsorbate, in the DFT code (4 atoms): 13 s on one H100."]}